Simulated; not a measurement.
{"formula": "K4OIBr", "space_group": "I4mm", "property": "band gap", "method": {"name": "HSE06, without phonons or spin–orbit coupling, but for the values that name the coupling", "program": "dft", "known_error": "In our tests on 150 semiconductors to which it gave 1 to 4 eV, HSE06 missed the measured gap by 0.3 eV on average, and was up to about 1 eV too narrow in ionic ones."}, "notes": ["The change that spin–orbit coupling makes to the gap is from HSE06 made self-consistent with it."], "values": {"band_gap_eV": 2.37, "gap_type": "direct", "valence_top_at": "Γ", "conduction_bottom_at": "Γ", "least_direct_gap_eV": 2.37, "band_gap_with_spin_orbit_eV": 2.36, "least_direct_gap_with_spin_orbit_eV": 2.36}, "structure": {"cell": {"a": 5.156, "c": 16.876}, "sites": [["K", "2a", 0, 0, 0], ["K", "2a", 0, 0, 0.3025], ["K", "4b", 0, 0.5, 0.1456], ["O", "2a", 0, 0, 0.1502], ["I", "2a", 0, 0, 0.7966], ["Br", "2a", 0, 0, 0.5066]], "relaxed_in": "r²SCAN+rVV10", "starting_structure": "a calculated one from the Open Quantum Materials Database"}, "ground_state": {"method": "r²SCAN+rVV10", "program": "dft", "energy_above_hull_meV_per_atom": 8, "band_gap_eV": 1.52, "band_gap_with_spin_orbit_eV": 1.51, "magnetic_order": "none"}, "run_times": {"this_property": ["HSE06 single point with band energies (7 atoms, 75 k-points, bands at 2 k-points): 24 s on 16 vCPUs (Intel Xeon).", "HSE06 single point (7 atoms, 25 k-points): 6 s on 16 vCPUs (Intel Xeon).", "HSE06+SOC single point (7 atoms, 25 k-points): 23 s on 16 vCPUs (Intel Xeon).", "Together these used 14 vCPU-minutes."]}}